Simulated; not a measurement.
{"formula": "Cs2ReClF5", "space_group": "I4mm", "property": "orbital make-up of the electronic states", "method": {"name": "r²SCAN, with Löwdin's projections of the states", "program": "our DFT code", "known_error": "In our tests on 61 crystals, our DFT code and VASP agreed within 0.05 eV on a centre and 1 point on a share nine times in ten, but another choice of orbitals often changes a share by 10 to 60% of itself, and typically moves a centre by 0.1 eV, or by 0.3 for an early metal's d and 0.7 for a metal's p."}, "notes": ["Our DFT code projects the states on free atoms' orbitals, made orthogonal by Löwdin's method, and our own script averages over energy, so counts and shares are approximate.", "A shell's centre is the mean energy of the middle 80% of its filled states, over all its element's atoms, and its marks are the means around their 10% and 90% points. Its count includes its share of the bonds, so a formally empty shell has one too.", "What a shell has below the lowest energy that is counted, as in the 2s bands of N, O and F, is left out, so its count can be short.", "Energies are from the valence-band top, and states are counted down to −12 eV, or −17 for Cs 5p. A shell may have gaps between its marks, so its centre is a mean and needn't be a level. Weight in a distant band can pull a mark far out, and the centre too.", "The shares of the highest filled and the lowest empty state are means over any states that are degenerate with them. Those within 0.3 eV can differ, since a flatter band nearby can outweigh that state.", "The rest of the states lies in shells that aren't named, such as most elements' outer s, or in no orbital, as between the atoms. Most metals' empty p shells aren't projected on, so their neighbours' counts and shares take in part of that weight.", "The empty d shell of Cs isn't projected on, so the other atoms' shares take in part of that weight.", "These states are calculated without spin–orbit coupling, which would split Cs 5p and Re 5d.", "The remaining notes are on the crystal's structure and ground state.", "With spin–orbit coupling a gap in r²SCAN is usually too narrow, so it needn't be nearer the real one than the gap without.", "The magnetic orders were compared without spin–orbit coupling, which is strong on Re, and can change which is lowest.", "r²SCAN can choose the wrong magnetic order, or give one to a crystal that really has none."], "caution": "The crystal's structure or ground state is in some doubt; see the notes after the results.", "values": {"filled_shells": {"Cs 5p": {"electrons_per_atom": 6.0, "centre_eV": -7.73, "lower_mark_eV": -8.0, "upper_mark_eV": -6.8}, "Re 5d": {"electrons_per_atom": 4.5, "centre_eV": -3.41, "lower_mark_eV": -6.8, "upper_mark_eV": 0.0}, "Cl 3p": {"electrons_per_atom": 5.5, "centre_eV": -3.24, "lower_mark_eV": -5.3, "upper_mark_eV": -2.5}, "F 2p": {"electrons_per_atom": 5.6, "centre_eV": -4.92, "lower_mark_eV": -6.6, "upper_mark_eV": -3.7}}, "shares_within_0.3_eV_of_the_valence_band_top_percent": {"Re 5d": 66, "F 2p": 25, "Cl 3p": 7, "the rest": 2}, "shares_within_0.3_eV_of_the_conduction_band_bottom_percent": {"Re 5d": 79, "F 2p": 15, "Cl 3p": 3, "the rest": 3}, "shares_of_the_highest_filled_state_percent": {"Re 5d": 68, "F 2p": 30, "the rest": 2}, "shares_of_the_lowest_empty_state_percent": {"Re 5d": 78, "F 2p": 14, "Cl 3p": 4, "the rest": 3}}, "structure": {"cell": {"a": 6.872, "c": 8.625}, "sites": [["Cs", "4b", 0, 0.5, 0], ["Re", "2a", 0, 0, 0.2428], ["Cl", "2a", 0, 0, 0.9689], ["F", "2a", 0, 0, 0.4688], ["F", "8c", 0.202, 0.202, 0.2479]], "relaxed_in": "r²SCAN", "starting_structure": "a calculated one from the Alexandria database"}, "ground_state": {"method": "r²SCAN", "program": "our DFT code", "energy_above_hull_meV_per_atom": 25, "magnetic_order": "antiferromagnetic"}, "notes_on_the_results": {"notes": ["The highest energy at which Cs 5p holds most of the states is −7.39 eV, and the next band begins 0.50 eV above that.", "The remaining notes are on the crystal's structure and ground state.", "Without a U, the gap in r²SCAN of a compound with moments on an open d shell can be several times too narrow."]}, "run_times": {"this_property": ["Our DFT code, r²SCAN single point with density of states (18 atoms, 48 k-points, 448-point k-mesh for the density of states, spin-polarised): 51 s on 16 vCPUs (Intel Xeon)."]}}